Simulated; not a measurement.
{"formula": "Cu3Mg(OH)6Cl2", "space_group": "R-3m", "property": "refractive index and optical absorption", "method": {"name": "r²SCAN by independent particles, moved to HSE06's gap, without excitons, local fields, phonons or spin–orbit coupling", "program": "dft", "known_error": "We have no test on magnets, and in our tests on 54 other crystals with direct gaps over 1.2 eV, it missed the refractive index measured below the gap by 3% on average."}, "notes": ["The onsets share the error of HSE06's gap. In our tests on nine magnetic oxides of copper, HSE06's gap was always wider than the measured one, by 1.4 eV on average.", "The remaining notes are on the crystal's structure and ground state.", "r²SCAN can choose the wrong magnetic order, or give one to a crystal that really has none."], "caution": "Some of these results are doubtful; see the notes after them.", "structure": {"cell": {"a": 6.869, "c": 13.799}, "sites": [["Cu", "9d", 0.5, 0, 0.5], ["Mg", "3a", 0, 0, 0], ["O", "18h", 0.1261, 0.8739, 0.1054], ["H", "18h", 0.1312, 0.8688, 0.5876], ["Cl", "6c", 0, 0, 0.311]], "relaxed_in": "r²SCAN", "starting_structure": "a calculated one from the Open Quantum Materials Database"}, "values": {"refractive_index_at_long_wavelengths": 1.77, "electronic_permittivity": 3.13, "refractive_index_at_589_nm": 1.81, "refractive_index_at_589_nm_by_polarisation": {"across c": 1.84, "along c": 1.73}, "birefringence_at_long_wavelengths": 0.095, "birefringence_at_589_nm": 0.118, "abbe_number": 26, "onset_of_direct_absorption_at_1_per_μm_eV": 3.96, "onset_above_band_gap_eV": 0.0, "onset_of_direct_absorption_at_10_per_μm_eV": 4.01, "direct_absorption_at_589_nm_per_μm": 0, "efficiency_of_an_ideal_solar_cell_0.5_μm_thick_by_direct_absorption_percent": 0.0}, "ground_state": {"method": "r²SCAN", "program": "dft", "energy_above_hull_meV_per_atom": 0, "magnetic_order": "antiferromagnetic"}, "notes_on_the_results": {"notes": ["Every transition is moved up by 2.48 eV, which makes the least direct gap 3.96 eV, as in HSE06. That is also its band gap.", "The transition across r²SCAN's least direct gap is forbidden or nearly so: its Kane energy 2|p|²/m is under 0.01 eV. No transition at that point up to 3.0 eV higher has a mean Kane energy of 1 eV. But absorption is strong just above that gap, so the transition across the least direct gap doesn't describe the edge.", "The polarisations' onsets lie close together: their spread, from where one reaches 1 per μm to where all do, is 0.03 eV.", "Up to 11 eV, the mean ε₂, smoothed by 0.1 eV, has peaks of 1.4 at 4.3 eV, 1.8 at 5.6 eV, 0.71 at 6.9 eV and 1.2 at 8.0 eV.", "The shift exceeds the gap that it corrects, so the strength of the absorption near the edge is uncertain. Where that absorption is strong, the index is uncertain too, even at long wavelengths. In a magnet one shift for all transitions is crude, and those within an ion's own shell, which colour many such crystals, are missing. Its magnetic order, with its orbitals, has less symmetry than the given structure, and so adds to any difference between polarisations. Domains, or warmth, would average that part out.", "The order of its spins splits polarisations that the given structure makes alike, so the spread of the onsets is unsure, and the birefringence may owe something to that order.", "The remaining notes are on the crystal's structure and ground state.", "A non-collinear magnetic order, of which none was calculated, is likely to be lower.", "In its magnetic order, a distortion strains the crystal by up to 0.3% and shifts atoms by up to 0.02 Å, which is averaged out in the structure that is given.", "Without a U, the gap in r²SCAN of a compound with moments on an open d shell can be several times too narrow."]}, "run_times": {"this_property": ["HSE06 single point with band energies (36 atoms, 24 k-points, bands at 4 k-points, spin-polarised): 3.3 min on 16 vCPUs (Intel Xeon).", "r²SCAN single point with independent-particle optics (36 atoms, 108 k-points, 213 bands, k·p interpolation between the k-points, spin-polarised): 2.3 min on 16 vCPUs (Intel Xeon).", "r²SCAN single point with independent-particle optics (36 atoms, 108 k-points, 1 k-point for the optics, 44 empty bands, spin-polarised): 2.9 min on 16 vCPUs (Intel Xeon).", "Together these used 2.3 vCPU-hours."]}}